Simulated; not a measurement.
{"formula": "B", "space_group": "R-3m", "property": "point defect", "of": {"defect": "C on B's site", "site": ["B", "18h", 0.1185, 0.8815, 0.3914]}, "method": {"name": "r²SCAN supercell at one k-point, searched from several starting structures in PBEsol, corrected for its size, and set against HSE06's band edges", "program": "VASP 6.6.1, with our DFT code for the band edges and the permittivity, and pydefect 0.10.1 for the correction", "known_error": "Twenty donors' levels were 0.15 eV from measured ones on average, but the seven deeper than 0.1 eV were 0.4 off and the worst 1.4; formation energies were 0.5 eV off for Schottky and Frenkel pairs, nearly all in halides, and a like calculation of neutral oxygen vacancies was 0.8 eV off."}, "notes": ["Only the nearest neighbours are listed, so longer bonds may be left out.", "The remaining notes are on the crystal's structure and ground state.", "The gap in r²SCAN is typically 20 to 30% too narrow, by our tests."], "caution": "Some of these results are doubtful; see the notes after them.", "structure": {"cell": {"a": 4.899, "c": 12.514}, "sites": [["B", "18h", 0.1185, 0.8815, 0.3914], ["B", "18h", 0.1371, 0.8629, 0.1424]], "relaxed_in": "r²SCAN", "starting_structure": "a measured one from the Crystallography Open Database"}, "values": {"host_band_gap_eV": 2.1, "stable_charges": [1, 0], "further_charges_may_be_stable": true, "transition_levels": [{"charges": "+1/0", "above_valence_band_eV": 1.77, "below_conduction_band_eV": 0.33}], "formation_energy_with_fermi_level_at_valence_band_top_eV": {"+1": 1.18, "0": 2.95}, "formation_energy_with_fermi_level_in_mid_gap_eV": 2.23, "growth_for_these_energies": {"favours_the_defect": "most", "chemical_potentials_from_elements_at_0_K_eV": {"C": -0.69, "B": 0.0}, "in_equilibrium_with": ["solid B₁₃C₂ from the Materials Project"]}, "unpaired_electrons": {"+1": 0, "0": 1}}, "measured": ["Measured on B (beta-rhombohedral, R-3m): defect level below the conduction band 0.32 eV (single crystal, for C, donor)."], "ground_state": {"method": "r²SCAN", "program": "our DFT code", "energy_above_hull_meV_per_atom": 0, "magnetic_order": "none"}, "notes_on_the_results": {"notes": ["Charges from +1 to −1 were calculated, in a supercell of 96 atoms whose images lie 9.8 Å apart. There, at one mean-value k-point, away from Γ, VASP relaxed ten defect structures with PBEsol, and then, with r²SCAN, the best at each charge that the defect held. A relaxation stops, often at its first step in the second functional, once it is predicted to gain under 4 meV more in the first or 8 meV in the second, and that gain is counted. One that runs out of steps may have up to 50 meV left. The size correction (after Kumagai and Oba) uses a static permittivity of 7.4 to 10.1 by axis. Of two sites it is on the one that is lowest at a charge of +1, by 1.53 eV in PBEsol. Its other charges were started only there, and on another site its levels may differ.", "Aligned by the mean electrostatic potential, HSE06's valence-band top lies 0.36 eV below r²SCAN's, and its conduction-band bottom 0.14 eV above r²SCAN's, whose gap is 1.61 eV with the supercell's settings. Unless it is said below, a deep level stays put while those edges move, so its depth changes by that edge's shift.", "At a charge of 0 the electron has a wide orbital made of the band's own states, so that electron's energy is counted from the conduction-band bottom, and moves with it from r²SCAN to HSE06. It isn't clear whether one of its orbitals shifts with a band edge from r²SCAN to HSE06, which leaves its acceptor level (between 1.80 and 2.10 eV above the valence-band top) unsettled.", "At a charge of +1, it has 6 B at 1.64 to 1.77 Å, where B had 6 B at 1.67 to 1.80 Å. At a charge of 0, with one unpaired electron, it has 6 B at 1.64 to 1.84 Å, where B had 6 B at 1.67 to 1.80 Å.", "The following capture's numbers are only for information, and aren't settled, since a carrier has a wide orbital, which so small a cell confines. At a charge of 0 the defect can capture a hole from the valence-band top, which frees 1.77 eV. The atoms then move, by 0.5 amu^½ Å in mass-weighted distance, and give 0.13 eV to phonons, so the emission peaks at 1.64 eV. By the forces that set off that motion, the phonons' mean energy is 85 meV, and so the Huang–Rhys factor is 1.5. That makes the band 0.25 eV wide at half its height in the cold, and 0.26 eV at 300 K. The two states' parabolas cross 5.1 eV up, which is the classical barrier to capture without light. Any error in HSE06's gap passes into these energies.", "These further numbers aren't settled. A state at a charge of −1 isn't counted, since a carrier is too loosely held for this method to be trusted on its energy. If it is counted, then by r²SCAN's own states, at +1, 0 and −1, (0/−1) lies 0.03 eV below the conduction-band bottom. A carrier in a wide orbital is counted from its band edge there, and moves with it from r²SCAN to HSE06. The energy of so spread an electron depends on the cell. At its one k-point, the perfect crystal's lowest empty level lies 0.10 eV above the conduction-band bottom.", "The remaining notes are on the crystal's structure and ground state.", "Learned potentials relaxed some other structures of this formula and put them higher, and DFT didn't calculate them, so one may still be lower."]}, "run_times": {"this_property": ["Our DFT code, r²SCAN single point (12 atoms, 5×5×5 k-mesh): 3 s on 4 vCPUs (AMD EPYC).", "Our DFT code, HSE06 single point with band energies (12 atoms, 5×5×5 k-mesh, bands at 5 k-points): 15 s on 16 vCPUs (AMD EPYC).", "Our DFT code, r²SCAN single point with band energies (12 atoms, 6×6×6 k-mesh, bands at 4 k-points): 8 s on 4 vCPUs (Intel Xeon).", "Our DFT code, r²SCAN DFPT Γ-point phonons, permittivity and Born charges with their ground state (12 atoms, 6×6×6 k-mesh, 6×6×6 k-mesh for the density and further k-points of its own for the field's response): 7 s on 16 vCPUs (AMD EPYC).", "pydefect, finite-size charge corrections, 11 runs: 2 s each on 4 vCPUs (Intel Xeon), summing to 22 s.", "Its runs, timed or not, include those on the perfect crystal, and any on an element, but not those behind its hull of competing phases."]}}